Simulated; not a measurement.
{"formula": "BaHo2CuO5", "space_group": "Pnma", "property": "magnetic order and moments", "units": {"net spin moment": "μB per formula unit", "spin moment of Cu": "μB"}, "notes": ["An atom's calculated moment is the spin within a sphere whose radius is about 0.4 of its shortest bond. That isn't what is measured: in an ionic crystal it leaves out part of the ion's spin, a tenth in one test. So no difference from a measured moment is worked out.", "The measured volume is a single paper's, mostly at room temperature, and other papers' can differ from it by 1 or 2%.", "A ground state's magnetic order is among collinear orders.", "A ground state's net spin moment is of the spins alone.", "A ground state's spin moment of Cu is of the spin within an atomic sphere.", "A hybrid's magnetic order is among a few collinear orders from r²SCAN's search.", "The starting structure is a measured one from the Crystallography Open Database, with 36 atoms in the primitive cell.", "Our PAW files hold the 4f electrons of Ho in the core, as those of a trivalent ion, so its 4f moments and levels are left out unless a method treats that shell by name.", "The ground states with a U are in r²SCAN+U (U = 3 eV on Cu).", "Each ground state has the lowest of a few collinear magnetic orders, which needn't be the real crystal's.", "A method without structure_from relaxed the crystal itself. Its time sums all of its runs on this crystal, with any search of magnetic orders. A method with structure_from starts from that ground state, whose runs its time leaves out, and so does one with relaxed_again_from, which then relaxes the crystal by its own method. Runs on elements and free atoms, which many crystals share, are mostly left out too. Machines differ, so like runs' times can differ severalfold. K-points are counted before symmetry."], "calculated": {"the local density approximation": [{"method": "LDA", "program": "dft", "qualified_as": {"net spin moment": "in its own antiferromagnetic order"}, "values": {"magnetic order": "antiferromagnetic", "net spin moment": 0.0, "spin moment of Cu": 0.51}, "volume_above_measured_percent": -6.6, "vCPU_hours": 11, "longest_run": "LDA single point with band energies (72 atoms, 48 k-points, bands at 47 k-points, spin-polarised): 15 min on 16 vCPUs (Intel Xeon)"}], "GGAs": [{"method": "BLYP", "program": "dft", "qualified_as": {"net spin moment": "in its own antiferromagnetic order"}, "values": {"magnetic order": "antiferromagnetic", "net spin moment": 0.0, "spin moment of Cu": 0.53}, "volume_above_measured_percent": 5.6, "vCPU_hours": 7.3, "longest_run": "BLYP single point with band energies (72 atoms, 45 k-points, bands at 32 k-points, spin-polarised): 6.0 min on 16 vCPUs (Intel Xeon)"}, {"method": "PBE", "program": "dft", "qualified_as": {"net spin moment": "in its own antiferromagnetic order"}, "values": {"magnetic order": "antiferromagnetic", "net spin moment": 0.0, "spin moment of Cu": 0.54}, "volume_above_measured_percent": 1.3, "vCPU_hours": 8.0, "longest_run": "PBE single point with band energies (72 atoms, 48 k-points, bands at 47 k-points, spin-polarised): 7.5 min on 16 vCPUs (Intel Xeon)"}, {"method": "PBEsol", "program": "dft", "qualified_as": {"net spin moment": "in its own antiferromagnetic order"}, "values": {"magnetic order": "antiferromagnetic", "net spin moment": 0.0, "spin moment of Cu": 0.53}, "volume_above_measured_percent": -3.4, "vCPU_hours": 16, "longest_run": "PBEsol single point (72 atoms, 108 k-points, spin-polarised): 16 min on 16 vCPUs (AMD EPYC)"}, {"method": "revPBE", "program": "dft", "qualified_as": {"net spin moment": "in its own antiferromagnetic order"}, "values": {"magnetic order": "antiferromagnetic", "net spin moment": 0.0, "spin moment of Cu": 0.54}, "volume_above_measured_percent": 3.8, "vCPU_hours": 7.0, "longest_run": "revPBE single point with band energies (72 atoms, 48 k-points, bands at 48 k-points, spin-polarised): 5.9 min on 16 vCPUs (AMD EPYC)"}, {"method": "RPBE", "program": "dft", "qualified_as": {"net spin moment": "in its own antiferromagnetic order"}, "values": {"magnetic order": "antiferromagnetic", "net spin moment": 0.0, "spin moment of Cu": 0.55}, "volume_above_measured_percent": 4.8, "vCPU_hours": 7.1, "longest_run": "RPBE single point with band energies (72 atoms, 45 k-points, bands at 48 k-points, spin-polarised): 5.2 min on 16 vCPUs (AMD EPYC)"}], "GGAs with dispersion forces": [{"method": "PBE+D3", "program": "dft", "qualified_as": {"net spin moment": "in its own antiferromagnetic order"}, "values": {"magnetic order": "antiferromagnetic", "net spin moment": 0.0, "spin moment of Cu": 0.54}, "volume_above_measured_percent": -1.2, "vCPU_hours": 9.1, "longest_run": "PBE+D3 single point with band energies (72 atoms, 48 k-points, bands at 47 k-points, spin-polarised): 8.0 min on 16 vCPUs (Intel Xeon)"}, {"method": "revPBE+D3", "program": "dft", "qualified_as": {"net spin moment": "in its own antiferromagnetic order"}, "values": {"magnetic order": "antiferromagnetic", "net spin moment": 0.0, "spin moment of Cu": 0.55}, "volume_above_measured_percent": -1.0, "vCPU_hours": 10, "longest_run": "revPBE+D3 single point with band energies (72 atoms, 48 k-points, bands at 20 k-points, spin-polarised): 13 min on 16 vCPUs (Intel Xeon)"}], "meta-GGAs": [{"method": "r²SCAN", "program": "dft", "qualified_as": {"net spin moment": "in its own antiferromagnetic order"}, "values": {"magnetic order": "antiferromagnetic", "net spin moment": 0.0, "spin moment of Cu": 0.63}, "volume_above_measured_percent": -1.6, "vCPU_hours": 5.0, "longest_run": "r²SCAN single point with band energies (72 atoms, 48 k-points, bands at 55 k-points, spin-polarised): 3.3 min on 16 vCPUs (Intel Xeon)"}, {"method": "r²SCAN+D3", "program": "dft", "qualified_as": {"net spin moment": "in its own antiferromagnetic order"}, "values": {"magnetic order": "antiferromagnetic", "net spin moment": 0.0, "spin moment of Cu": 0.63}, "volume_above_measured_percent": -2.7, "vCPU_hours": 5.5, "longest_run": "r²SCAN+D3 single point with band energies (72 atoms, 48 k-points, bands at 34 k-points, spin-polarised): 3.5 min on 16 vCPUs (Intel Xeon)"}, {"method": "r²SCAN+D4", "program": "dft", "qualified_as": {"net spin moment": "in its own antiferromagnetic order"}, "values": {"magnetic order": "antiferromagnetic", "net spin moment": 0.0, "spin moment of Cu": 0.63}, "volume_above_measured_percent": -2.3, "vCPU_hours": 6.0, "longest_run": "r²SCAN+D4 single point with band energies (72 atoms, 48 k-points, bands at 34 k-points, spin-polarised): 4.2 min on 16 vCPUs (Intel Xeon)"}, {"method": "r²SCAN+rVV10", "program": "dft", "qualified_as": {"net spin moment": "in its own antiferromagnetic order"}, "values": {"magnetic order": "antiferromagnetic", "net spin moment": 0.0, "spin moment of Cu": 0.63}, "volume_above_measured_percent": -2.8, "vCPU_hours": 5.4, "longest_run": "r²SCAN+rVV10 single point with band energies (72 atoms, 48 k-points, bands at 55 k-points, spin-polarised): 3.3 min on 16 vCPUs (AMD EPYC)"}], "functionals with a Hubbard U": [{"method": "r²SCAN+U", "program": "dft", "qualified_as": {"net spin moment": "in its own antiferromagnetic order"}, "values": {"magnetic order": "antiferromagnetic", "net spin moment": 0.0, "spin moment of Cu": 0.65}, "volume_above_measured_percent": -1.4, "vCPU_hours": 7.4, "longest_run": "r²SCAN+U single point with band energies (72 atoms, 48 k-points, bands at 56 k-points, spin-polarised): 7.7 min on 16 vCPUs (Intel Xeon)"}], "hybrid functionals": [{"method": "B3LYP", "program": "dft", "qualified_as": {"magnetic order": "its energy against the other sort of order wasn't established", "net spin moment": "in its own antiferromagnetic order"}, "values": {"magnetic order": "antiferromagnetic", "net spin moment": 0.0, "spin moment of Cu": 0.67}, "volume_above_measured_percent": 2.2, "vCPU_hours": 53, "longest_run": "B3LYP relaxation (72 atoms, 3 k-points, spin-polarised, 8 steps): 39 min on 32 vCPUs (Intel Xeon)"}, {"method": "HSE06", "program": "dft", "qualified_as": {"magnetic order": "its energy against the other sort of order wasn't established", "net spin moment": "in its own antiferromagnetic order"}, "values": {"magnetic order": "antiferromagnetic", "net spin moment": 0.0, "spin moment of Cu": 0.71}, "volume_above_measured_percent": -1.5, "vCPU_hours": 39, "longest_run": "HSE06 relaxation (72 atoms, 3 k-points, spin-polarised, 7 steps): 22 min on 32 vCPUs (AMD EPYC)"}, {"method": "HSE06+D3", "program": "dft", "qualified_as": {"magnetic order": "its energy against the other sort of order wasn't established", "net spin moment": "in its own antiferromagnetic order"}, "values": {"magnetic order": "antiferromagnetic", "net spin moment": 0.0, "spin moment of Cu": 0.71}, "volume_above_measured_percent": -4.7, "vCPU_hours": 43, "longest_run": "HSE06+D3 relaxation (36 atoms, 6 k-points, spin-polarised, 7 steps): 32 min on 16 vCPUs (AMD EPYC)"}, {"method": "HSEsol", "program": "dft", "qualified_as": {"magnetic order": "its energy against the other sort of order wasn't established", "net spin moment": "in its own antiferromagnetic order"}, "values": {"magnetic order": "antiferromagnetic", "net spin moment": 0.0, "spin moment of Cu": 0.7}, "volume_above_measured_percent": -4.5, "vCPU_hours": 49, "longest_run": "HSEsol relaxation (72 atoms, 3 k-points, spin-polarised, 7 steps): 39 min on 32 vCPUs (AMD EPYC)"}, {"method": "PBE0", "program": "dft", "qualified_as": {"magnetic order": "its energy against the other sort of order wasn't established", "net spin moment": "in its own antiferromagnetic order"}, "values": {"magnetic order": "antiferromagnetic", "net spin moment": 0.0, "spin moment of Cu": 0.71}, "volume_above_measured_percent": -1.6, "vCPU_hours": 50, "longest_run": "PBE0 relaxation (72 atoms, 3 k-points, spin-polarised, 7 steps): 36 min on 32 vCPUs (Intel Xeon)"}, {"method": "r²SCAN0", "program": "dft", "qualified_as": {"magnetic order": "its energy against the other sort of order wasn't established", "net spin moment": "in its own antiferromagnetic order"}, "values": {"magnetic order": "antiferromagnetic", "net spin moment": 0.0, "spin moment of Cu": 0.75}, "volume_above_measured_percent": -2.9, "vCPU_hours": 52, "longest_run": "r²SCAN0 relaxation (72 atoms, 3 k-points, spin-polarised, 8 steps): 39 min on 32 vCPUs (AMD EPYC)"}, {"method": "r²SCANh", "program": "dft", "qualified_as": {"magnetic order": "its energy against the other sort of order wasn't established", "net spin moment": "in its own antiferromagnetic order"}, "values": {"magnetic order": "antiferromagnetic", "net spin moment": 0.0, "spin moment of Cu": 0.68}, "volume_above_measured_percent": -2.1, "vCPU_hours": 43, "longest_run": "r²SCANh relaxation (36 atoms, 6 k-points, spin-polarised, 6 steps): 40 min on 16 vCPUs (Intel Xeon)"}]}}